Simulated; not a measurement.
{"formula": "In2(C2O4)(SeO3)2·4H2O", "space_group": "P-1", "property": "refractive index and optical absorption", "method": {"name": "r²SCAN+rVV10 by independent particles, moved to HSE06's gap, without excitons, local fields, phonons or spin–orbit coupling", "program": "dft", "known_error": "In our tests on 54 crystals with direct gaps over 1.2 eV, it missed the refractive index measured below the gap by 3% on average, while Abbe numbers were about a quarter too high, and absorption near the edge was often only half the measured."}, "notes": ["Local fields would lower the index and the absorption most for light polarised perpendicular to its layers. In our tests on four layered semiconductors, that index less the one within the layers was 0.2 to 0.6 too high, so a large birefringence may be half the real one, and a small one many times too small or of the wrong sign.", "Coordinates of k are in the reciprocal axes of the conventional cell.", "The remaining notes are on the crystal's structure and ground state.", "The gap in r²SCAN+rVV10 is typically 20 to 30% too narrow, by our tests."], "values": {"refractive_index_at_long_wavelengths": 1.71, "electronic_permittivity": 2.93, "refractive_index_at_589_nm": 1.73, "refractive_index_at_589_nm_by_polarisation": {"at 23° from b": 1.63, "at 31° from a": 1.75, "at 22° from c": 1.82}, "birefringence_at_long_wavelengths": 0.171, "birefringence_at_589_nm": 0.181, "abbe_number": 45, "onset_of_direct_absorption_at_1_per_μm_eV": 5.33, "onset_above_band_gap_eV": 0.24, "onset_of_direct_absorption_at_10_per_μm_eV": 6.17, "direct_absorption_at_589_nm_per_μm": 0, "efficiency_of_an_ideal_solar_cell_0.5_μm_thick_by_direct_absorption_percent": 0.0}, "structure": {"cell": {"a": 5.192, "b": 6.742, "c": 9.393, "alpha": 102.73, "beta": 102.87, "gamma": 105.68}, "sites": [["In", "2i", 0.1153, 0.0386, 0.3283], ["H", "2i", 0.1303, 0.6825, 0.7639], ["H", "2i", 0.1127, 0.4807, 0.908], ["H", "2i", 0.1969, 0.7042, 0.6075], ["H", "2i", 0.3808, 0.6902, 0.9914], ["C", "2i", 0.1476, 0.0824, 0.0182], ["Se", "2i", 0.4629, 0.6618, 0.3556], ["O", "2i", 0.0504, 0.6983, 0.6612], ["O", "2i", 0.1868, 0.6356, 0.9269], ["O", "2i", 0.2193, 0.1333, 0.9078], ["O", "2i", 0.2141, 0.1398, 0.5934], ["O", "2i", 0.2332, 0.7638, 0.2671], ["O", "2i", 0.2971, 0.1545, 0.1546], ["O", "2i", 0.4586, 0.7252, 0.5411]], "relaxed_in": "r²SCAN+rVV10", "starting_structure": "a calculated one from the Materials Project"}, "ground_state": {"method": "r²SCAN+rVV10", "program": "dft", "energy_above_hull_meV_per_atom": 37, "magnetic_order": "none"}, "notes_on_the_results": {"notes": ["Every transition is moved up by 1.17 eV, which makes the least direct gap 5.32 eV, as in HSE06. The band gap in HSE06 is 5.08 eV, and without phonons nothing is absorbed between the two.", "The transition across r²SCAN+rVV10's least direct gap, at a point near k = (0.28, −0.49, 0.19), is weak: its Kane energy 2|p|²/m is 0.06 eV, as a mean over polarisations. The first transition at that point whose mean Kane energy is 1 eV or more lies 1.72 eV higher.", "Some polarisation reaches 1 per μm at 5.32 eV, and at 6.06 eV all of them do, a spread of 0.74 eV. The first polarisation lies at 48° from c and the last at 3° from a, 66° apart. In between, the strongest absorption falls back to 0.80 per μm, at 5.72 eV.", "Up to 12 eV, the mean ε₂, smoothed, has peaks of 3.3 at 7.1 eV, 2.7 at 9.5 eV and 2.3 at 10.5 eV.", "The onsets share the error of HSE06's gap. In our tests on crystals other than halides to which it gave 4 to 6 eV, HSE06 missed 14 measured band gaps by 0.4 eV on average, nearly always too narrow, and 28 edges of absorption by as much, either way."]}, "run_times": {"this_property": ["HSE06 single point with band energies (28 atoms, 24 k-points, bands at 6 k-points): 31 s on 16 vCPUs (AMD EPYC).", "r²SCAN+rVV10 single point with independent-particle optics, 2 runs (28 atoms, 72 k-points): 26 s (1 k-point for the optics, 44 empty bands) and 4.5 min (71 empty bands) on 16 vCPUs (AMD EPYC).", "Together these used 87 vCPU-minutes."]}}